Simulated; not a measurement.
{"formula": "Y3Ag4Al4", "space_group": "Immm", "property": "relaxed structure and formation energy", "method": {"name": "r²SCAN", "program": "dft", "known_error": "On alloys and other crystals with few anions or none in our tests, it missed measured formation enthalpies by 0.05 eV per atom and volumes by 1.5% on average. Its competing phases and elements may have used any of our builds. Put on one zero, their energies agreed within 0.13 meV per atom in nine of ten, but about one magnetic run in fifty ended in another state."}, "notes": ["A learned potential took the relaxation's first steps, and DFT finished it. No distortion of lower symmetry was looked for, except any that an order of spins or orbitals brings, so the crystal may be unstable against one.", "The hull is built from a list of measured and predicted phases of these elements, in the same method. Most of those were relaxed by a learned potential and then loosely by DFT, which in a few left the potential's cell as it was.", "In our tests the cohesive energies of 22 transition metals missed by 0.4 eV per atom on average, and a compound carries its elements' errors in proportion.", "The states at the Fermi level are averaged over about 0.1 eV.", "A label such as Y1 counts that element's sites, in the structure's order.", "The formation energy is relative to hcp Y (ferromagnetic in r²SCAN, unlike the real metal; the moments lower that metal by about 40 meV per Y atom), fcc Ag and fcc Al.", "Our list of phases has no other structure of this formula, so none was compared."], "structure": {"cell": {"a": 3.576, "b": 4.576, "c": 27.833}, "sites": [["Y", "2a", 0, 0, 0], ["Y", "4j", 0.5, 0, 0.3564], ["Ag", "4i", 0, 0, 0.2604], ["Ag", "4j", 0.5, 0, 0.0942], ["Al", "4i", 0, 0, 0.4524], ["Al", "4j", 0.5, 0, 0.1884]], "relaxed_in": "r²SCAN", "before_relaxation": {"source": "a calculated one from the Alexandria database", "space_group": "Immm", "cell": {"a": 3.564, "b": 4.618, "c": 28.038}, "sites": [["Y", "2a", 0, 0, 0], ["Y", "4j", 0.5, 0, 0.3567], ["Ag", "4i", 0, 0, 0.2611], ["Ag", "4j", 0.5, 0, 0.0939], ["Al", "4i", 0, 0, 0.4527], ["Al", "4j", 0.5, 0, 0.188]]}}, "values": {"formation_energy_eV_per_atom": -0.393, "energy_above_hull_meV_per_atom": 57, "cohesive_energy_eV_per_atom": 3.87, "band_gap_eV": 0.0, "states_at_fermi_level_per_eV_per_atom": 0.48, "unenhanced_sommerfeld_coefficient_mJ_per_K2_per_mol_of_atoms": 1.14, "density_g_per_cm3": 5.88, "volume_Å3_per_atom": 20.7, "magnetic_order": "none", "dimensions_of_bonding": 3, "is_polar": false, "nearest_neighbours_Å": {"Ag–Al": 2.62, "Y–Al": 3.16, "Y–Ag": 3.17}, "neighbours": {"Y1": "4 Ag at 3.17 Å, 8 Al at 3.19 Å and 2 Y at 3.58 Å", "Y2": "6 Al (4 at 3.16 and 2 at 3.22 Å), 6 Ag at 3.21 Å and 2 Y at 3.58 Å", "Ag1": "4 Al (2 at 2.69 and 2 at 2.70 Å), 4 Ag at 2.96 Å and 2 Y at 3.21 Å", "Ag2": "3 Al (1 at 2.62 and 2 at 2.63 Å) and 6 Y (2 at 3.17 and 4 at 3.21 Å)", "Al1": "2 Ag at 2.63 Å, 1 Al at 2.65 Å and 6 Y (4 at 3.19 and 2 at 3.22 Å)", "Al2": "5 Ag (1 at 2.62, 2 at 2.69 and 2 at 2.70 Å) and 4 Y at 3.16 Å"}, "lowest_mixture_of_other_formulas": [{"formula": "Y2Ag4Al3", "space_group": "C2/m", "share_of_atoms": 0.545, "formation_energy_eV_per_atom": -0.415, "structure_is_from": "our own calculations"}, {"formula": "YAgAl", "space_group": "Imm2", "share_of_atoms": 0.364, "formation_energy_eV_per_atom": -0.469, "structure_is_by_analogy": true}, {"formula": "YAl2", "space_group": "Fd-3m", "share_of_atoms": 0.091, "formation_energy_eV_per_atom": -0.581, "structure_is_from": "the Materials Project"}], "energy_above_that_mixture_meV_per_atom": 57}, "notes_on_the_results": {"notes": ["The relaxed crystal is itself among the listed phases, one from Alexandria.", "No lower state came from starting with parallel or opposed spins."]}, "run_times": {"relaxation_and_ground_state": ["The learned potential PET-MAD, first guess at the structure, which DFT may not use (11 atoms): 13 s on 4 vCPUs (AMD EPYC).", "r²SCAN single point, 8 runs (11 atoms): from 10 s (144 k-points, light settings) to 24 s (392 k-points) on 4 vCPUs (AMD EPYC), summing to 2.5 min.", "r²SCAN single point, 5 runs (22 atoms, spin-polarised, light settings): from 16 s to 29 s (both of those: 100 k-points) on 16 vCPUs (AMD EPYC), summing to 1.7 min.", "r²SCAN relaxation, 2 runs (11 atoms, 5 steps): 11 s (160 k-points) and 17 s (392 k-points) on 16 vCPUs (AMD EPYC).", "r²SCAN single point with band energies (11 atoms, 240 k-points, bands at 174 k-points): 13 s on 16 vCPUs (AMD EPYC).", "Together these used 49 vCPU-minutes."]}}